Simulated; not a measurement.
{"formula": "Zr2ZnGa9", "space_group": "P4/mmm", "property": "relaxed structure and formation energy", "method": {"name": "r²SCAN", "program": "dft", "known_error": "On alloys and other crystals with few anions or none in our tests, it missed measured formation enthalpies by 0.05 eV per atom and volumes by 1.5% on average. Its competing phases and elements may have used any of our builds. Put on one zero, their energies agreed within 0.13 meV per atom in nine of ten, but about one magnetic run in fifty ended in another state."}, "notes": ["A learned potential took the relaxation's first steps, and DFT finished it. No distortion of lower symmetry was looked for, except any that an order of spins or orbitals brings, so the crystal may be unstable against one.", "The hull is built from a list of measured and predicted phases of these elements, in the same method. Most of those were relaxed by a learned potential and then loosely by DFT, which in a few left the potential's cell as it was.", "In our tests the cohesive energies of 22 transition metals missed by 0.4 eV per atom on average, and a compound carries its elements' errors in proportion.", "The states at the Fermi level are averaged over about 0.1 eV.", "A label such as Ga1 counts that element's sites, in the structure's order.", "The formation energy is relative to ω-Zr (lower in r²SCAN than its usual form), hcp Zn and α-Ga.", "Our list of phases has no other structure of this formula, so none was compared."], "structure": {"cell": {"a": 4.039, "c": 12.569}, "sites": [["Zr", "2g", 0, 0, 0.3398], ["Zn", "1a", 0, 0, 0], ["Ga", "1c", 0.5, 0.5, 0], ["Ga", "2e", 0, 0.5, 0.5], ["Ga", "2h", 0.5, 0.5, 0.3328], ["Ga", "4i", 0, 0.5, 0.162]], "relaxed_in": "r²SCAN", "before_relaxation": {"source": "a calculated one from the Alexandria database", "space_group": "P4/mmm", "cell": {"a": 4.066, "c": 12.966}, "sites": [["Zr", "2g", 0, 0, 0.3437], ["Zn", "1a", 0, 0, 0], ["Ga", "1c", 0.5, 0.5, 0], ["Ga", "2e", 0, 0.5, 0.5], ["Ga", "2h", 0.5, 0.5, 0.3316], ["Ga", "4i", 0, 0.5, 0.1671]]}}, "values": {"formation_energy_eV_per_atom": -0.236, "energy_above_hull_meV_per_atom": 114, "cohesive_energy_eV_per_atom": 3.44, "band_gap_eV": 0.0, "states_at_fermi_level_per_eV_per_atom": 0.49, "unenhanced_sommerfeld_coefficient_mJ_per_K2_per_mol_of_atoms": 1.16, "density_g_per_cm3": 7.09, "volume_Å3_per_atom": 17.09, "magnetic_order": "none", "dimensions_of_bonding": 3, "is_polar": false, "nearest_neighbours_Å": {"Zr–Ga": 2.85, "Ga–Ga": 2.86, "Zn–Ga": 2.86}, "neighbours": {"Zr": "12 Ga (4 at 2.85, 4 at 2.86 and 4 at 3.01 Å) [cuboctahedron]", "Zn": "12 Ga (4 at 2.86 and 8 at 2.87 Å) [cuboctahedron]", "Ga1": "4 Zn at 2.86 Å and 8 Ga at 2.87 Å [cuboctahedron]", "Ga2": "4 Zr at 2.85 Å and 8 Ga (4 at 2.86 and 4 at 2.91 Å) [cuboctahedron]", "Ga3": "4 Zr at 2.86 Å and 8 Ga (4 at 2.91 and 4 at 2.95 Å) [cuboctahedron]", "Ga4": "8 Ga (4 at 2.86, 2 at 2.87 and 2 at 2.95 Å), 2 Zn at 2.87 Å and 2 Zr at 3.01 Å [cuboctahedron]"}, "lowest_mixture_of_other_formulas": [{"formula": "ZrGa3", "space_group": "I4/mmm", "share_of_atoms": 0.333, "formation_energy_eV_per_atom": -0.521, "structure_is_from": "the Materials Project"}, {"formula": "ZrZnGa2", "space_group": "P4/mmm", "share_of_atoms": 0.333, "formation_energy_eV_per_atom": -0.529, "structure_is_by_analogy": true}, {"formula": "Ga", "share_of_atoms": 0.333}], "energy_above_that_mixture_meV_per_atom": 114}, "notes_on_the_results": {"notes": ["No lower state came from starting with parallel or opposed spins."]}, "run_times": {"relaxation_and_ground_state": ["The learned potential PET-MAD, first guess at the structure, which DFT may not use (12 atoms): 17 s on 4 vCPUs (AMD EPYC).", "r²SCAN single point, 6 runs (12 atoms): from 10 s (144 k-points, light settings) to 23 s (144 k-points, spin-polarised, light settings) on 4 vCPUs (AMD EPYC), summing to 99 s.", "r²SCAN single point, 4 runs (24 atoms, 72 k-points, spin-polarised, light settings): 10 to 16 s each on 16 vCPUs (AMD EPYC), summing to 49 s.", "r²SCAN relaxation, 2 runs (12 atoms, 6 steps): 10 s (243 k-points) and 15 s (432 k-points) on 16 vCPUs (AMD EPYC).", "r²SCAN single point with band energies (12 atoms, 200 k-points, bands at 130 k-points): 10 s on 16 vCPUs (AMD EPYC).", "Together these used 30 vCPU-minutes."]}}